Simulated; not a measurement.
{"formula": "ScRh3", "space_group": "I4/mmm", "property": "Bader charges", "method": {"name": "r²SCAN, with Bader's analysis of the density", "program": "our DFT code", "known_error": "In our tests on over 100 crystals, our DFT code's and VASP's mean charges of an element differed by 0.01 e in the median, and by about 0.3 e at most, in perchlorates, where our DFT code's match a calculation with all the electrons."}, "notes": ["A Bader charge is not an oxidation state: in a salt it's usually smaller, and in an alloy it also counts how the atoms share the space.", "Our own script averages the atoms' charges, and gives any maximum of the density on a bond between two like atoms of a non-metal or metalloid to those atoms.", "Electrons between the atoms, as in an electride, count as an atom's unless the density has a maximum there."], "values": {"mean_charges_e": {"Sc": 1.6, "Rh": -0.53}, "mean_basin_volumes_Å3": {"Sc": 9.2, "Rh": 16.7}}, "structure": {"cell": {"a": 3.895, "c": 15.644}, "sites": [["Sc", "4e", 0, 0, 0.1202], ["Rh", "4c", 0, 0.5, 0], ["Rh", "4d", 0, 0.5, 0.25], ["Rh", "4e", 0, 0, 0.3729]], "relaxed_in": "r²SCAN", "starting_structure": "a calculated one from the Alexandria database"}, "ground_state": {"method": "r²SCAN", "program": "our DFT code", "energy_above_hull_meV_per_atom": 31, "magnetic_order": "none"}, "notes_on_the_results": {"notes": ["The remaining notes are on the crystal's structure and ground state.", "The crystal lies 31 meV per atom above another structure of this formula, a measured one (COD 2310176) in space group Pm-3m."]}, "run_times": {"this_property": ["Our DFT code, r²SCAN single point with Bader charges (8 atoms, 800 k-points): 28 s on 4 vCPUs (Intel Xeon)."]}}